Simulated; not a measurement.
{"formula": "BaAu2Sn2", "space_group": "I4/mmm", "property": "Mössbauer parameters", "of": {"nucleus": "197Au"}, "method": {"name": "r²SCAN", "program": "dft", "known_error": "Those of linear gold(I) were 11 to 38% too small, and those of square-planar gold(III) up to 1.9 mm/s off, most of all where the measured one is near zero."}, "notes": ["Spin–orbit coupling is left out, which can move the gradients at and beside Au and Sn. In our tests it moved some heavy elements' by next to nothing, and Bi's in Bi₂Se₃ by over half.", "The line was fitted to shifts from −1.47 to +2.45 mm/s, so one outside that range may be further off."], "caution": "The crystal's structure or ground state is in some doubt; see the notes after the results.", "values": {"sites": {"Au": {"isomer_shift_mm_per_s": null, "quadrupole_splitting_mm_per_s": -0.52, "Vzz_1e21_V_per_m2": -4.88, "asymmetry": 0, "Vzz_axis": "along c"}}}, "structure": {"cell": {"a": 4.906, "c": 11.14}, "sites": [["Ba", "2a", 0, 0, 0], ["Au", "4d", 0, 0.5, 0.25], ["Sn", "4e", 0, 0, 0.3679]], "relaxed_in": "r²SCAN", "starting_structure": "a calculated one from the Open Quantum Materials Database"}, "ground_state": {"method": "r²SCAN", "program": "dft", "energy_above_hull_meV_per_atom": 31, "magnetic_order": "none"}, "notes_on_the_results": {"notes": ["The parameters are for atoms at rest. Velocities are for the γ ray of 77.3 keV. The splitting has the sign of eQVzz, for the ground level's tabulated quadrupole moment Q of +547 mb (Stone, IAEA, INDC(NDS)-0833, 2021).", "At Au the isomer shift comes out as +2.92 mm/s.", "By Löwdin's projections in the DFT code, Au's d orbitals hold 9.67 electrons, and dxy + dx²−y² − (dxz + dyz)/2 − dz² is −0.01, with z along the axis of Vzz. These counts move charge from anions to cations, so they compare only between sites with like neighbours, and to about 0.03 electron. A positive imbalance makes Vzz more positive, but uneven p orbitals, which aren't counted, often outweigh it.", "The isomer shift is against a source in Pt, from the density at the nucleus by a straight line that is fitted to the measured shifts of 12 sites. It misses those by nearly a fifth of their range, so the shift isn't given as a value.", "The remaining notes are on the crystal's structure and ground state.", "The crystal lies 31 meV per atom above another structure of this formula, a measured one (COD 4338536) in space group P4/nmm."]}, "run_times": {"this_property": ["r²SCAN single point with electric field gradients (5 atoms, 3,200 k-points): 54 s on 4 vCPUs (Intel Xeon).", "r²SCAN single point with electric field gradients on a coarser k-mesh as a check (5 atoms, 1,600 k-points): 16 s on 4 vCPUs (Intel Xeon).", "r²SCAN single point (5 atoms, 600 k-points): 20 s on 4 vCPUs (Intel Xeon).", "Together these used 6.0 vCPU-minutes."]}}